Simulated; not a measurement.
{"material": "Nb₃Te on Ge(110)", "family": "metallic compounds on silicon and germanium", "design": {"semiconductor": "Ge", "face": "(110)", "contact": "Nb3Te"}, "name": "Nb₃Te on Ge(110)", "semiconductor": "Ge", "semiconductor_face": "(110)", "contact": "Nb3Te", "contact_structure": "relaxed from COD 1523365", "contact_space_group": "Pm-3n", "spin": "none, so any magnetic order is left out", "terminating_element": null, "segregated_element": null, "method": "Periodic cells of alternating semiconductor and contact, each with two interfaces and its own orientation of the contact, which takes the strain. The learned potential PET-MAD chose each cell's endings and arrangement. Our DFT code then relaxed all but the semiconductor's middle in r²SCAN (PAW, 480 eV). A barrier joins r²SCAN's Fermi level to the bulk's HSE06 band edges through the electrostatic potential in that middle, with spin–orbit coupling in the valence edge. It and the interface energy are means of the cell's two interfaces. The interface energy is against the bulk semiconductor and the strained contact, whose strain energy is the learned potential's, at the chemical potentials given, which are in the middle of any range that is left free, and against the pure element for any added atoms. That with no reservoir has each cell at the potentials that favour it least, of those that the two crystals allow. A relaxation has settled once its forces are under 0.12 eV/Å and the next step promises under 0.03 eV, or once they are under 0.35 eV/Å and two steps have gained under 0.03 eV.", "check_against_measurements": {"summary": "This method failed its comparison with measurements on such contacts. Against published barriers of 12 compound contacts on Si and Ge, half of them sputtered nitrides and most with one reading, it was 0.30 eV off (root mean square). The difference between two contacts was 0.36 eV off, which is worse than the 0.26 eV of predicting none, and had the right sign in only 7 of 18 pairs that differ by 0.2 eV or more. Three of the nitrides, including the worst miss, had an amorphous layer at the interface, which the calculation lacks, but it fails without them too. SiGe and interface energies are unchecked. So these values are this method's, and aren't known to be a real contact's.", "properties": {}}, "known_limit": "In the comparison with measurements, six of the seven contacts on Ge whose electron barriers were calculated under 0.35 eV measure 0.49 to 0.60 eV. So a low calculated electron barrier on Ge, or a high one for holes, is probably not a real contact's.", "notes": ["with one cell, the barrier is that of the arrangement found, and another search could give a different one", "every interface is clean and at 0 K; the search lets the outer 3 to 4 Å of each crystal mix, which for a reactive metal can take up most or all of the contact, as that may be only 11 Å thick", "the search is short and can miss the lowest arrangement, and the barriers have no image lowering or band bending", "the k-mesh is shifted to leave out the zone's centre, so states at a band's very edge aren't sampled; a negative barrier means that the Fermi level lies in the band, and its size is rough", "VASP supplied the band edges' small steps from the k-mesh to the true extrema, and the spin–orbit shift"], "caution": "Some of these results are doubtful; see the notes after them.", "electron_barrier_eV": 0.7, "hole_barrier_eV": -0.05, "hse06_band_gap_eV": 0.65, "interface_energy_J_per_m2": 0.53, "interface_energy_with_no_reservoir_J_per_m2": 0.8, "values_are": "means over the cells", "cells_without_a_result": 0, "barrier_standard_error_eV": 0.14, "barrier_standard_error_is": "from the 0.14 eV by which such a contact's cells usually scatter", "chemical_potentials_against_the_elements_eV": {"Ge": 0.0, "Nb": -0.15, "Te": -0.46}, "cells": [{"contact_face": "(110)", "contact_strains_percent": [-6.7, -6.7], "area_angstrom2": 68.3, "formula": "Ge74Nb36Te17", "electron_barrier_eV": 0.7, "hole_barrier_eV": -0.05, "interface_energy_J_per_m2": 0.53, "rough_electron_barriers_at_the_semiconductors_upper_and_lower_faces_from_the_field_in_its_middle_eV": [0.6, 0.81], "k_mesh": [4, 4, 1], "largest_force_eV_per_angstrom": 0.038, "relaxation_settled": true, "thickest_mixed_layer_angstrom": 0.4, "contact_atoms": 53, "contact_atoms_over_3.6_angstrom_from_the_semiconductors": 39, "structure_from_the_learned_potential": {"lattice_angstrom": [[4.013, 5.676, 0.0], [-8.027, 5.676, 0.0], [-0.982, -2.397, 39.97]], "species": ["Nb", "Nb", "Nb", "Nb", "Nb", "Nb", "Nb", "Nb", "Nb", "Nb", "Nb", "Nb", "Te", "Te", "Te", "Te", "Ge", "Ge", "Ge", "Ge", "Ge", "Ge", "Ge", "Ge", "Ge", "Ge", "Ge", "Ge", "Ge", "Ge", "Ge", "Ge", "Ge", "Ge", "Ge", "Ge", "Ge", "Ge", "Ge", "Ge", "Ge", "Ge", "Ge", "Ge", "Ge", "Ge", "Ge", "Ge", "Ge", "Ge", "Ge", "Ge", "Ge", "Ge", "Ge", "Ge", "Ge", "Ge", "Ge", "Ge", "Ge", "Ge", "Ge", "Ge", "Ge", "Ge", "Ge", "Ge", "Ge", "Ge", "Ge", "Ge", "Ge", "Ge", "Ge", "Ge", "Ge", "Ge", "Ge", "Ge", "Ge", "Ge", "Ge", "Ge", "Ge", "Ge", "Ge", "Ge", "Te", "Ge", "Ge", "Te", "Te", "Te", "Te", "Nb", "Nb", "Nb", "Nb", "Nb", "Nb", "Nb", "Nb", "Nb", "Nb", "Nb", "Nb", "Te", "Te", "Te", "Te", "Nb", "Nb", "Nb", "Nb", "Nb", "Nb", "Nb", "Nb", "Nb", "Nb", "Nb", "Nb", "Te", "Te", "Te", "Te"], "cartesian_positions_angstrom": [[-4.068, 10.432, -16.67], [-1.099, 1.919, -16.606], [-5.06, 4.744, -16.596], [-0.027, 7.626, -16.548], [-4.566, 7.599, -15.973], [1.441, 3.354, -15.929], [-2.545, 6.199, -15.866], [-0.547, 4.778, -15.868], [-7.116, 6.266, -14.804], [-2.053, 8.993, -14.517], [-3.01, 3.466, -14.474], [2.03, 6.178, -14.46], [-4.659, 9.499, -13.897], [-4.534, 5.737, -13.819], [-0.61, 6.74, -13.757], [-0.372, 2.873, -13.723], [2.578, 5.864, -11.737], [-2.062, 9.017, -11.701], [-3.526, 3.672, -11.677], [1.026, 3.809, -11.385], [-3.462, 10.821, -10.435], [-2.483, 1.88, -10.239], [-6.072, 7.214, -10.236], [-4.001, 5.653, -10.154], [-2.088, 7.148, -10.071], [-0.095, 5.665, -10.006], [-3.999, 9.94, -8.114], [-6.013, 8.461, -8.079], [-4.027, 4.312, -8.04], [-2.018, 2.859, -8.031], [-2.001, 8.502, -8.004], [0.016, 4.256, -8.0], [-2.007, 7.095, -6.02], [-6.02, 7.095, -6.02], [2.007, 7.095, -6.02], [-4.013, 5.676, -6.02], [-8.027, 5.676, -6.02], [0.0, 5.676, -6.02], [-4.013, 4.257, -4.013], [-4.013, 9.932, -4.013], [0.0, 4.257, -4.013], [-2.007, 8.514, -4.013], [-6.02, 8.514, -4.013], [-2.007, 2.838, -4.013], [-2.007, 7.095, -2.007], [-6.02, 7.095, -2.007], [2.007, 7.095, -2.007], [-4.013, 5.676, -2.007], [-8.027, 5.676, -2.007], [0.0, 5.676, -2.007], [-4.013, 4.257, 0.0], [-4.013, 9.932, 0.0], [0.0, 4.257, 0.0], [-2.007, 8.514, 0.0], [-6.02, 8.514, 0.0], [-2.007, 2.838, 0.0], [-2.007, 7.095, 2.007], [-6.02, 7.095, 2.007], [2.007, 7.095, 2.007], [-4.013, 5.676, 2.007], [-8.027, 5.676, 2.007], [0.0, 5.676, 2.007], [-4.013, 4.257, 4.013], [-4.013, 9.932, 4.013], [0.0, 4.257, 4.013], [-2.007, 8.514, 4.013], [-6.02, 8.514, 4.013], [-2.007, 2.838, 4.013], [-2.007, 7.095, 6.02], [-6.02, 7.095, 6.02], [2.007, 7.095, 6.02], [-4.013, 5.676, 6.02], [-8.027, 5.676, 6.02], [0.0, 5.676, 6.02], [-4.032, 4.172, 7.947], [2.058, 2.932, 7.986], [-0.022, 4.222, 8.04], [-2.063, 8.508, 8.041], [-2.018, 2.768, 8.052], [-3.984, 10.08, 8.153], [-4.081, 5.685, 9.829], [-6.029, 7.135, 9.941], [-2.009, 6.992, 10.017], [2.035, 6.973, 10.051], [-0.0, 5.572, 10.112], [-3.939, 11.253, 10.428], [-4.552, 4.3, 11.766], [-2.488, 2.973, 11.76], [-4.99, 8.604, 11.94], [-2.253, 8.158, 12.189], [-0.819, 4.697, 12.317], [-3.714, 5.686, 14.188], [0.688, 7.471, 14.217], [0.383, 2.933, 14.317], [-3.449, 10.418, 14.333], [-1.987, 8.058, 14.975], [-5.046, 8.008, 15.005], [-1.05, 5.239, 15.004], [2.001, 5.271, 15.356], [-3.544, 3.78, 16.333], [-1.525, 2.383, 16.386], [-5.526, 5.222, 16.389], [0.495, 0.968, 16.445], [-3.024, 6.655, 17.067], [-4.038, 9.428, 17.09], [-0.061, 6.617, 17.125], [0.972, 3.782, 17.182], [-5.505, 7.368, 18.282], [-1.529, 4.536, 18.25], [2.46, 5.892, 18.256], [-1.551, 8.725, 18.246], [-0.028, 2.382, 19.286], [-4.027, 5.222, 19.258], [-7.068, 5.182, 19.253], [-3.051, 2.358, 19.259], [2.481, 3.798, 20.228], [-1.531, 6.627, 20.237], [-3.533, 8.047, 20.245], [0.47, 5.216, 20.218], [-1.053, 0.933, 21.213], [-5.053, 3.768, 21.206], [-6.044, 6.632, 21.172], [-2.024, 3.812, 21.214], [-3.576, 10.138, 22.2], [0.452, 7.31, 22.224], [0.488, 3.12, 22.19], [-3.498, 5.947, 22.2]]}, "structure_relaxed_in_r2scan": {"lattice_angstrom": [[4.013, 5.676, 0.0], [-8.027, 5.676, 0.0], [-0.94, -2.384, 39.946]], "species": ["Nb", "Nb", "Nb", "Nb", "Nb", "Nb", "Nb", "Nb", "Nb", "Nb", "Nb", "Nb", "Te", "Te", "Te", "Te", "Ge", "Ge", "Ge", "Ge", "Ge", "Ge", "Ge", "Ge", "Ge", "Ge", "Ge", "Ge", "Ge", "Ge", "Ge", "Ge", "Ge", "Ge", "Ge", "Ge", "Ge", "Ge", "Ge", "Ge", "Ge", "Ge", "Ge", "Ge", "Ge", "Ge", "Ge", "Ge", "Ge", "Ge", "Ge", "Ge", "Ge", "Ge", "Ge", "Ge", "Ge", "Ge", "Ge", "Ge", "Ge", "Ge", "Ge", "Ge", "Ge", "Ge", "Ge", "Ge", "Ge", "Ge", "Ge", "Ge", "Ge", "Ge", "Ge", "Ge", "Ge", "Ge", "Ge", "Ge", "Ge", "Ge", "Ge", "Ge", "Ge", "Ge", "Ge", "Ge", "Te", "Ge", "Ge", "Te", "Te", "Te", "Te", "Nb", "Nb", "Nb", "Nb", "Nb", "Nb", "Nb", "Nb", "Nb", "Nb", "Nb", "Nb", "Te", "Te", "Te", "Te", "Nb", "Nb", "Nb", "Nb", "Nb", "Nb", "Nb", "Nb", "Nb", "Nb", "Nb", "Nb", "Te", "Te", "Te", "Te"], "cartesian_positions_angstrom": [[-4.102, 10.449, -16.657], [-1.138, 1.917, -16.605], [-5.112, 4.741, -16.624], [-0.07, 7.651, -16.57], [-4.606, 7.595, -15.936], [1.405, 3.357, -15.905], [-2.586, 6.183, -15.826], [-0.588, 4.776, -15.827], [-7.186, 6.296, -14.728], [-2.16, 8.907, -14.566], [-2.965, 3.497, -14.479], [2.047, 6.221, -14.449], [-4.691, 9.509, -13.88], [-4.63, 5.629, -13.867], [-0.589, 6.793, -13.786], [-0.35, 2.918, -13.64], [2.628, 5.928, -11.75], [-2.049, 8.977, -11.726], [-3.542, 3.669, -11.655], [1.145, 3.821, -11.389], [-3.455, 10.797, -10.434], [-2.477, 1.884, -10.221], [-6.066, 7.183, -10.17], [-3.974, 5.661, -10.144], [-2.05, 7.116, -10.081], [-0.056, 5.64, -9.979], [-3.977, 9.925, -8.109], [-6.0, 8.472, -8.048], [-4.033, 4.312, -8.044], [-2.011, 2.872, -8.014], [-1.976, 8.483, -8.023], [0.02, 4.248, -7.971], [-2.007, 7.095, -6.02], [-6.02, 7.095, -6.02], [2.007, 7.095, -6.02], [-4.013, 5.676, -6.02], [-8.027, 5.676, -6.02], [0.0, 5.676, -6.02], [-4.013, 4.257, -4.013], [-4.013, 9.932, -4.013], [0.0, 4.257, -4.013], [-2.007, 8.514, -4.013], [-6.02, 8.514, -4.013], [-2.007, 2.838, -4.013], [-2.007, 7.095, -2.007], [-6.02, 7.095, -2.007], [2.007, 7.095, -2.007], [-4.013, 5.676, -2.007], [-8.027, 5.676, -2.007], [0.0, 5.676, -2.007], [-4.013, 4.257, 0.0], [-4.013, 9.932, 0.0], [0.0, 4.257, 0.0], [-2.007, 8.514, 0.0], [-6.02, 8.514, 0.0], [-2.007, 2.838, 0.0], [-2.007, 7.095, 2.007], [-6.02, 7.095, 2.007], [2.007, 7.095, 2.007], [-4.013, 5.676, 2.007], [-8.027, 5.676, 2.007], [0.0, 5.676, 2.007], [-4.013, 4.257, 4.013], [-4.013, 9.932, 4.013], [0.0, 4.257, 4.013], [-2.007, 8.514, 4.013], [-6.02, 8.514, 4.013], [-2.007, 2.838, 4.013], [-2.007, 7.095, 6.02], [-6.02, 7.095, 6.02], [2.007, 7.095, 6.02], [-4.013, 5.676, 6.02], [-8.027, 5.676, 6.02], [0.0, 5.676, 6.02], [-4.011, 4.173, 7.947], [2.056, 2.925, 7.991], [-0.02, 4.216, 8.032], [-2.054, 8.52, 8.029], [-2.011, 2.768, 8.043], [-3.986, 10.073, 8.139], [-4.048, 5.693, 9.818], [-6.011, 7.111, 9.916], [-1.997, 7.033, 10.022], [2.038, 6.968, 10.038], [-0.005, 5.568, 10.097], [-3.932, 11.258, 10.388], [-4.544, 4.28, 11.723], [-2.491, 2.965, 11.733], [-5.033, 8.603, 11.93], [-2.272, 8.182, 12.208], [-0.858, 4.712, 12.306], [-3.715, 5.701, 14.142], [0.683, 7.492, 14.182], [0.387, 2.965, 14.317], [-3.498, 10.37, 14.363], [-1.968, 8.067, 14.998], [-5.077, 7.966, 15.02], [-1.061, 5.266, 15.008], [1.99, 5.316, 15.329], [-3.546, 3.805, 16.294], [-1.539, 2.39, 16.357], [-5.526, 5.236, 16.338], [0.486, 0.977, 16.411], [-3.025, 6.68, 17.091], [-4.044, 9.452, 17.112], [-0.064, 6.63, 17.135], [0.962, 3.797, 17.169], [-5.52, 7.372, 18.248], [-1.545, 4.53, 18.214], [2.457, 5.918, 18.238], [-1.539, 8.765, 18.222], [-0.024, 2.391, 19.295], [-4.034, 5.24, 19.255], [-7.076, 5.204, 19.261], [-3.053, 2.366, 19.273], [2.481, 3.813, 20.218], [-1.531, 6.646, 20.201], [-3.532, 8.063, 20.239], [0.467, 5.23, 20.187], [-1.044, 0.948, 21.199], [-5.059, 3.783, 21.166], [-6.043, 6.654, 21.148], [-2.02, 3.834, 21.18], [-3.567, 10.166, 22.197], [0.467, 7.344, 22.206], [0.479, 3.129, 22.204], [-3.516, 5.942, 22.203]]}}], "notes_on_the_results": {"notes": ["at hole barriers under 0.02 eV the Fermi level is inside r²SCAN's own valence band, whose holes may hold the barrier up", "the search could add or remove atoms at the chemical potentials given, as if from a reservoir, and the interface energy includes what that gained; had the two crystals been their only source, with pure elements left over, the same cells would give 0.80 J/m², or less if those elements reacted in turn"]}, "run_times": ["structure search with the learned potential PET-MAD (127 atoms): 527 s on 16 vCPUs (AMD EPYC).", "r²SCAN relaxation in our DFT code (127 atoms): 193 s on 16 vCPUs (AMD EPYC).", "r²SCAN single point in our DFT code (127 atoms): 909 s on 16 vCPUs (AMD EPYC)."]}